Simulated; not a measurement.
{"formula": "Ba3Y2NpO9", "space_group": "Immm", "property": "magnetic ground state among collinear orders", "method": {"name": "r²SCAN+U (U = 1 eV on Np)", "program": "dft", "known_error": "Our tests don't give its error for the magnetic order of a compound of Np or Pu, and it can choose the wrong order, or give one to a crystal that really has none."}, "notes": ["The moments are spins alone, and a site's is that within a sphere whose radius is about 0.4 of its atom's shortest bond.", "A label such as O2 counts that element's sites, in the structure's order.", "The values with spin–orbit coupling rest on a further run, with no atom moved and the spins started along c. All the others leave it out. A small change in an actinide's spin doesn't show that the coupling matters little.", "The moments on neptunium are the spins alone, without the orbital moment, which opposes the spin and is usually as large or larger. The real moments on neptunium, and their order, may be quite different, or they may vanish.", "With spin–orbit coupling a gap in r²SCAN+U is usually too narrow, so it needn't be nearer the real one than the gap without."], "caution": "Some of these results are doubtful; see the notes after them.", "values": {"magnetic_order": "antiferromagnetic", "kind_of_order_is_decided_in_this_method": true, "net_moment_μB_per_formula_unit": 0.0, "site_moments_μB": {"Np": [1.04, -1.04], "O2": [0.04, -0.04], "O4": [0.05, -0.05], "O5": [0.05, -0.05]}, "with_spin_orbit": {"sizes_of_spin_moments_μB": {"Np": 0.97}}, "without_it_on_the_same_k_points": {"sizes_of_spin_moments_μB": {"Np": 1.04}}, "list_of_orders": [{"order": "the ground state's order (spins opposed in 1/3 of the Np–Np pairs at 6.14 Å and half at 6.17 Å)", "energy_meV_per_magnetic_atom": -0.9}, {"order": "spins opposed in 1/3 of the Np–Np pairs at 6.14 Å and all at 6.17 Å", "energy_meV_per_magnetic_atom": -0.5}, {"order": "spins opposed in 2/3 of the Np–Np pairs at 6.14 Å and half at 6.17 Å", "energy_meV_per_magnetic_atom": -0.5}, {"order": "spins opposed in none of the Np–Np pairs at 6.14 Å and half at 6.17 Å", "energy_meV_per_magnetic_atom": -0.4}, {"order": "parallel spins", "energy_meV_per_magnetic_atom": 0}, {"order": "spins opposed in all of the Np–Np pairs at 6.14 Å and half at 6.17 Å", "energy_meV_per_magnetic_atom": 0.0}]}, "structure": {"cell": {"a": 6.143, "b": 8.727, "c": 18.459}, "sites": [["Ba", "4g", 0, 0.228, 0], ["Ba", "8l", 0, 0.2628, 0.3432], ["Y", "2b", 0, 0.5, 0.5], ["Y", "2c", 0.5, 0.5, 0], ["Y", "4i", 0, 0, 0.1689], ["Np", "4j", 0.5, 0, 0.3338], ["O", "4h", 0, 0.2472, 0.5], ["O", "8l", 0, 0.2613, 0.1669], ["O", "8m", 0.2491, 0, 0.0872], ["O", "8m", 0.2594, 0, 0.4119], ["O", "8m", 0.2649, 0, 0.2551]], "relaxed_in": "r²SCAN+U (U = 1 eV on Np)", "starting_structure": "a guess, made by putting other elements into another crystal's structure, and relaxing or resizing it with learned potentials"}, "ground_state": {"method": "r²SCAN+U", "program": "dft", "energy_above_hull_meV_per_atom": 5}, "notes_on_the_results": {"notes": ["By their coarse meshes of k-points, the list's energies can be several meV off.", "The lowest orders that were compared lie within 1 meV per magnetic atom of each other, so in this method the crystal would order only below about 10 K, if at all, unless other pairs of spins couple more strongly.", "Spins are opposed in 1/3 of the Np–Np pairs at 6.14 Å and in half at 6.17 Å. The spins form (011) layers 2.6 to 5.3 Å apart, two up and two down. With its spins parallel, the net moment is 1.00 μB per formula unit, which counts the spin outside the spheres too.", "This is the lowest state found from nine collinear starts. The list's distances and energies, per Np, are from rougher runs with fewer k-points, on the structure relaxed from parallel spins. With the full k-points, and relaxed only where that promised a gain, this state lies 1.0 meV per Np below parallel spins. Relaxing this order promised next to no gain, so its structure is the one to which the parallel start relaxed. The list leaves out further states, from −0.3 up.", "The electrons with a U may settle in several states, and this is the lowest that a search found in this cell.", "The ground state's band edges weren't searched for again with spin–orbit coupling, so its gap with that may be too wide."]}}